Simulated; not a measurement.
{"formula": "RbLiPaSe3", "space_group": "Cmcm", "property": "effective masses", "method": {"name": "r²SCAN+rVV10 without spin–orbit coupling or phonons, as the bare bands' conductivity masses, averaged over each edge's carriers at 300 K", "program": "The DFT code and BoltzTraP2 26.3.1"}, "notes": ["A carrier's mass is the harmonic mean over directions.", "The distance to the next band is the least at one k-point, among the states within 0.1 eV of the edge.", "The masses are averaged over magnetic domains.", "The moments are held in their order, which a real crystal may have lost at 300 K. Another order, even of nearly the same energy, can halve or double a heavy mass.", "Values are capped at 50 mₑ. A heavier mass is only rough, and the interpolation's noise can make it far too light.", "In reality an actinide's 5f bands are much changed by spin–orbit coupling and by correlation, which are left out, so the figures for any edge that is made of them are only a rough guide.", "The remaining notes are on the crystal's structure and ground state.", "Few compounds of Pa have been made, so a missing competing phase is likelier than usual.", "A partly filled 5f shell has several states in r²SCAN, and a calculation can end in one that is up to 0.1 eV per atom above the lowest, with another gap and another ranking of the magnetic orders.", "r²SCAN puts the filled 5f levels of protactinium too high and the empty ones too low, so the real gap may be much wider than r²SCAN's.", "With spin–orbit coupling a gap in r²SCAN+rVV10 is usually too narrow, so it needn't be nearer the real one than the gap without.", "r²SCAN+rVV10 can choose the wrong magnetic order, or give one to a crystal that really has none."], "caution": "Some of these results are doubtful; see the notes after them.", "values": {"electron_mass_mₑ": 7.2, "electron_masses_by_direction_mₑ": {"along a": 3.6, "along c": 12, "along b": 21}, "electron_density_of_states_mass_mₑ": 10, "effective_density_of_conduction_states_at_300_K_per_cm3": 8.3e+20, "distance_to_the_next_conduction_band_of_its_spin_eV": 0.0, "hole_mass_mₑ": "over 50", "hole_masses_by_direction_mₑ": {"along a": "over 50", "along c": "over 50", "along b": "over 50"}, "hole_density_of_states_mass_mₑ": 28, "effective_density_of_valence_states_at_300_K_per_cm3": 3.6e+21, "distance_to_the_next_valence_band_of_its_spin_eV": 0.0}, "structure": {"cell": {"a": 4.272, "b": 14.549, "c": 11.038}, "sites": [["Rb", "4c", 0, 0.259, 0.25], ["Li", "4c", 0, 0.5389, 0.25], ["Pa", "4a", 0, 0, 0], ["Se", "4c", 0, 0.9448, 0.25], ["Se", "8f", 0, 0.374, 0.5525]], "relaxed_in": "r²SCAN+rVV10", "starting_structure": "a calculated one from the Open Quantum Materials Database"}, "ground_state": {"method": "r²SCAN+rVV10", "program": "dft", "energy_above_hull_meV_per_atom": 0, "magnetic_order": "antiferromagnetic"}, "notes_on_the_results": {"notes": ["Holes: 220 mₑ along a, 230 along c and 380 along b, with a harmonic mean of 260. Their density-of-states mass, with all bands and valleys, is 27.6 mₑ. At the edge's own wavevector, the next band of its spin lies 0.02 eV lower. Among the states within 0.1 eV of the edge, that vertical distance falls to zero.", "The gap of these bands, 0.87 eV, is well under HSE06's, 2.41, so their edges may be other states than the real ones, or have other shapes.", "The magnetic cell is twice as large as the crystal's primitive cell. That folds the bands, so the next band can be the same one, brought from another wavevector.", "The remaining notes are on the crystal's structure and ground state.", "The ground state's moments on protactinium are the spins alone, without the orbital moments that spin–orbit coupling brings. The real moments on protactinium, and their order, may be quite different, or they may vanish.", "The ground state's band edges weren't searched for again with spin–orbit coupling, so its gap with that may be too wide."], "on_the_method": {"known_error": "We have no test on magnets or on bands as narrow as its electrons' and holes', whose masses depend strongly on the functional, and whose real carriers often hop as small polarons."}}, "run_times": {"this_property": ["r²SCAN+rVV10 single point with band energies, 6 runs (24 atoms, 72 k-points, spin-polarised): from 35 s (bands at 1 k-point) to 4.2 min (bands at 320 k-points) on 16 vCPUs (Intel Xeon), summing to 16 min.", "BoltzTraP2, band interpolation and Boltzmann transport (24 atoms, 22 bands, 364 irreducible k-points): 5 s on 4 vCPUs (AMD EPYC).", "Together these used 4.3 vCPU-hours."]}}